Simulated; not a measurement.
{"formula": "Ba6Zn6HfS14", "space_group": "I4/mcm", "property": "relaxed structure and formation energy", "method": {"name": "r²SCAN", "program": "dft", "known_error": "On compounds other than oxides and halides in our tests, it missed measured formation enthalpies by 0.06 eV per atom and volumes by 1.6% on average. Its competing phases and elements may have used any of our builds. Put on one zero, their energies agreed within 0.13 meV per atom in nine of ten, but about one magnetic run in fifty ended in another state."}, "notes": ["A learned potential took the relaxation's first steps, and DFT finished it. No distortion of lower symmetry was looked for, except any that an order of spins or orbitals brings, so the crystal may be unstable against one.", "The values with spin–orbit coupling rest on a further run, with no atom moved. All the others leave it out.", "The hull is built from a list of measured and predicted phases of these elements, in the same method. Most of those were relaxed by a learned potential and then loosely by DFT, which in a few left the potential's cell as it was.", "In our tests the cohesive energies of 22 transition metals missed by 0.4 eV per atom on average, and a compound carries its elements' errors in proportion.", "A label such as Ba1 counts that element's sites, in the structure's order.", "The formation energy is relative to bcc Ba, hcp Zn, hcp Hf and orthorhombic S₈.", "Our list of phases has no other structure of this formula, so none was compared.", "The gap in r²SCAN is typically 20 to 30% too narrow, by our tests.", "With spin–orbit coupling a gap in r²SCAN is usually too narrow, so it needn't be nearer the real one than the gap without."], "caution": "Some of these results are doubtful; see the notes after them.", "values": {"formation_energy_eV_per_atom": -1.743, "energy_above_hull_meV_per_atom": 3, "cohesive_energy_eV_per_atom": 4.29, "band_gap_eV": 2.41, "gap_is_direct": true, "least_direct_gap_eV": 2.41, "density_g_per_cm3": 4.62, "volume_Å3_per_atom": 24.53, "magnetic_order": "none", "formation_energy_with_spin_orbit_eV_per_atom": -1.743, "band_gap_with_spin_orbit_eV": 2.3, "least_direct_gap_with_spin_orbit_eV": 2.3, "dimensions_of_bonding": 3, "is_polar": false, "nearest_neighbours_Å": {"Zn–S": 2.29, "Hf–S": 2.46, "Ba–S": 3.14}, "neighbours": {"Ba1": "8 S at 3.14 to 3.64 Å and 3 Zn (1 at 3.55 and 2 at 3.58 Å) [BaS₈ triangular dodecahedron]", "Ba2": "9 S at 3.24 to 3.55 Å", "Zn1": "4 S (2 at 2.35 and 2 at 2.36 Å) [ZnS₄, with angles of 101, 121 and 135°]", "Zn2": "4 S (1 at 2.29, 1 at 2.30 and 2 at 2.34 Å) [ZnS₄ tetrahedron, angles 102 to 117°]", "Hf": "6 S (2 at 2.46 and 4 at 2.59 Å) [HfS₆ octahedron]", "S1": "2 Hf at 2.46 Å (180° apart) and 4 Ba at 3.24 Å", "S2": "4 Zn at 2.29 Å", "S3": "3 Zn (2 at 2.34 and 1 at 2.35 Å) and 3 Ba (2 at 3.27 and 1 at 3.64 Å)", "S4": "1 Hf at 2.59 Å and 5 Ba (1 at 3.25, 2 at 3.37 and 2 at 3.38 Å)", "S5": "2 Zn at 2.30 and 2.36 Å (98° apart) and 4 Ba (1 at 3.14, 1 at 3.21 and 2 at 3.55 Å)"}, "shortest_distances_of_other_pairs_Å": {"Zn–Zn": 2.95}, "lowest_mixture_of_other_formulas": [{"formula": "Ba4HfS6", "space_group": "R-3c", "share_of_atoms": 0.407, "formation_energy_eV_per_atom": -2.325, "structure_is_by_analogy": true}, {"formula": "ZnS", "space_group": "F-43m", "share_of_atoms": 0.37, "formation_energy_eV_per_atom": -0.982, "structure_is_from": "the Materials Project"}, {"formula": "Ba2ZnS3", "space_group": "Pnma", "share_of_atoms": 0.222, "formation_energy_eV_per_atom": -1.959, "structure_is_from": "the Materials Project"}], "energy_above_that_mixture_meV_per_atom": 3}, "structure": {"cell": {"a": 16.4, "c": 9.85}, "sites": [["Ba", "8h", 0.2295, 0.7295, 0], ["Ba", "16j", 0.1975, 0, 0.25], ["Zn", "8h", 0.3827, 0.8827, 0], ["Zn", "16l", 0.0889, 0.5889, 0.1499], ["Hf", "4c", 0, 0, 0], ["S", "4a", 0, 0, 0.25], ["S", "4b", 0, 0.5, 0.25], ["S", "16k", 0.0155, 0.6721, 0], ["S", "16k", 0.1112, 0.1117, 0], ["S", "16l", 0.1678, 0.6678, 0.2916]], "relaxed_in": "r²SCAN", "before_relaxation": {"source": "a guess, made by putting other elements into another crystal's structure, and relaxing or resizing it with learned potentials", "space_group": "I4/mcm", "cell": {"a": 16.397, "c": 9.831}, "sites": [["Ba", "8h", 0.2302, 0.7302, 0], ["Ba", "16j", 0.1968, 0, 0.25], ["Zn", "8h", 0.3832, 0.8832, 0], ["Zn", "16l", 0.0893, 0.5893, 0.1496], ["Hf", "4c", 0, 0, 0], ["S", "4a", 0, 0, 0.25], ["S", "4b", 0, 0.5, 0.25], ["S", "16k", 0.0155, 0.6725, 0], ["S", "16k", 0.111, 0.1121, 0], ["S", "16l", 0.1683, 0.6683, 0.2917]]}}, "notes_on_the_results": {"notes": ["Through its 8 S, Ba1 shares faces with 4 Ba and 2 Zn, edges with 6 Ba and 1 Zn, and corners with 6 Zn and 2 Hf. Through its 9 S, Ba2 shares faces with 6 Ba and 2 Hf, edges with 2 Ba and 4 Zn, and corners with 7 Ba and 2 Zn. Through its 4 S, Zn1 shares edges with 5 Ba, and corners with 4 Ba and 6 Zn (Zn–S–Zn 98 to 105°). Through its 4 S, Zn2 shares a face with 1 Ba, edges with 2 Ba and 1 Zn, and corners with 3 Ba and 6 Zn (Zn–S–Zn 98 to 129°). Through its 6 S, Hf shares faces with 8 Ba, and corners with 4 Ba and 2 Hf (Hf–S–Hf 180°).", "The relaxed crystal is itself among the listed phases, one built by analogy with a form of Ba₆Zn₆ZrS₁₄.", "No moments survive from a start with parallel spins.", "The band gap is direct, at Γ.", "Its band edges weren't searched for again with spin–orbit coupling, so its gap with that may be too wide."]}, "run_times": {"relaxation_and_ground_state": ["The learned potential PET-MAD, first guess at the structure, which DFT may not use (54 atoms): 12 s on 4 vCPUs (Intel Xeon).", "r²SCAN single point, 2 runs (54 atoms): 29 s (3×3×3 k-mesh, spin-polarised) and 35 s (45 k-points) on 16 vCPUs (Intel Xeon).", "r²SCAN single point (54 atoms, 4 k-points): 47 s on 4 vCPUs (Intel Xeon).", "r²SCAN relaxation (54 atoms, 3×3×3 k-mesh, 4 steps): 80 s on 16 vCPUs (Intel Xeon).", "r²SCAN single point with band energies, 2 runs (54 atoms, 3×3×3 k-mesh): 13 s (bands at 4 k-points) and 27 s (bands at 33 k-points) on 16 vCPUs (AMD EPYC).", "r²SCAN+SOC single point with band energies (54 atoms, 4 k-points, bands at 8 k-points): 1.8 min on 16 vCPUs (Intel Xeon).", "Together these used 81 vCPU-minutes."]}}